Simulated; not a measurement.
{"formula": "CaMg2WO6", "space_group": "R3", "property": "refractive index and optical absorption", "method": {"name": "r²SCAN by independent particles, moved to HSE06's gap, without excitons, local fields, phonons or spin–orbit coupling", "program": "dft", "known_error": "In our tests on 54 crystals with direct gaps over 1.2 eV, it missed the refractive index measured below the gap by 3% on average, while Abbe numbers were about a quarter too high, and absorption near the edge was often only half the measured."}, "notes": ["If p, d or f levels of W form a band edge, spin–orbit coupling mixes them, which can brighten a weak or forbidden transition, though not one that parity forbids.", "The onsets share the error of HSE06's gap. In our tests on 35 oxides of early transition metals to which it gave over 4 eV, HSE06's gap was always wider than the measured one, mostly an edge of absorption, by 1.0 eV on average.", "Coordinates of k are in the reciprocal axes of the conventional cell.", "The remaining notes are on the crystal's structure and ground state.", "In a wide-gap oxide of Ti, V, Nb, Ta, Mo or W, the gap in r²SCAN is typically 0 to 15% below the measured edge of absorption, by our tests.", "With spin–orbit coupling a gap in r²SCAN is usually too narrow, so it needn't be nearer the real one than the gap without."], "caution": "Some of these results are doubtful; see the notes after them.", "values": {"refractive_index_at_long_wavelengths": 1.97, "electronic_permittivity": 3.88, "refractive_index_at_589_nm": 2.02, "refractive_index_at_589_nm_by_polarisation": {"across c": 2.03, "along c": 2.0}, "birefringence_at_long_wavelengths": 0.027, "birefringence_at_589_nm": 0.029, "abbe_number": 29, "onset_of_direct_absorption_at_1_per_μm_eV": 4.95, "onset_above_band_gap_eV": 0.02, "onset_of_direct_absorption_at_10_per_μm_eV": 4.99, "direct_absorption_at_589_nm_per_μm": 0, "efficiency_of_an_ideal_solar_cell_0.5_μm_thick_by_direct_absorption_percent": 0.0}, "structure": {"cell": {"a": 5.282, "c": 14.267}, "sites": [["Ca", "3a", 0, 0, 0], ["Mg", "3a", 0, 0, 0.217], ["Mg", "3a", 0, 0, 0.7192], ["W", "3a", 0, 0, 0.5173], ["O", "9b", 0.0258, 0.3445, 0.121], ["O", "9b", 0.0767, 0.7054, 0.2761]], "relaxed_in": "r²SCAN", "starting_structure": "a calculated one from the Alexandria database"}, "ground_state": {"method": "r²SCAN", "program": "dft", "energy_above_hull_meV_per_atom": 83, "magnetic_order": "none"}, "notes_on_the_results": {"notes": ["Every transition is moved up by 1.12 eV, which makes the least direct gap 4.95 eV, as in HSE06. The band gap in HSE06 is 4.93 eV, and without phonons nothing is absorbed between the two.", "The transition across r²SCAN's least direct gap, at the zone-boundary point k = (0.5, 0, 0.5), is weak: its Kane energy 2|p|²/m is 0.24 eV, as a mean over polarisations (0.36 across c and 0.01 along c). No transition at that point up to 3.0 eV higher has a mean Kane energy of 1 eV. But absorption is strong just above that gap, so the transition across the least direct gap doesn't describe the edge.", "Up to 12 eV, the mean ε₂, smoothed, has peaks of 5.8 at 5.9 eV, 5.0 at 10.2 eV and 4.4 at 11.2 eV.", "Spin–orbit coupling, which is left out, narrows the least direct gap by 0.14 eV, and may move the onsets by as much."]}, "run_times": {"this_property": ["HSE06 single point with band energies (10 atoms, 4×4×4 k-mesh, bands at 3 k-points): 12 s on 16 vCPUs (AMD EPYC).", "r²SCAN single point with independent-particle optics, 2 runs (10 atoms, 162 k-points): 14 s (1 k-point for the optics, 27 empty bands) and 12 min (38 empty bands) on 4 vCPUs (AMD EPYC).", "Together these used 54 vCPU-minutes."]}}